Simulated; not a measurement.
{"formula": "CdGaAsS", "space_group": "R3m", "property": "surface energy and band edges", "of": {"face": "(1 0 -1 1)", "terminations": ["Cd, with As at 0.45 Å beneath it as cut", "S, with Ga at 0.40 Å beneath it as cut"]}, "method": {"name": "r²SCAN on a slab, with HSE06 for the band edges that are marked so", "program": "dft", "known_error": "We haven't tested such a face's values against measurement."}, "notes": ["The cut breaks 7.2 Cd–S (2.56 Å) and 3.6 Ga–As (2.46 Å) bonds per nm², for the two new faces together.", "The slab's two sides differ, so its energy and stress are their means, and any pair of numbers is in the order of the terminations.", "The slab is bare and stoichiometric. A learned potential (PET-OMat) chose its cut and starting positions, from which r²SCAN relaxed it, with its middle held. A reconstruction may have been missed."], "caution": "Some of these results are doubtful; see the notes after them.", "structure": {"cell": {"a": 4.05, "c": 20.212}, "sites": [["Cd", "3a", 0, 0, 0], ["Ga", "3a", 0, 0, 0.4996], ["As", "3a", 0, 0, 0.8709], ["S", "3a", 0, 0, 0.3844]], "relaxed_in": "r²SCAN", "starting_structure": "a calculated one, made by putting other elements into a structure from the Materials Project or the Crystallography Open Database and relaxing it with the learned potential PET-OMat", "slab": {"atoms": 24, "thickness_A": 20.7, "surface_cell": {"a": 4.05, "b": 7.13, "gamma": 106.5}}}, "values": {"mean_surface_energy_J_per_m2": 0.81, "ionisation_energy_eV": null, "electron_affinity_eV": null, "mean_tensile_surface_stress_averaged_over_directions_N_per_m": 0.2, "outer_atoms_move_out_from_slab_middle_A": [{"Cd": -0.74}, {"S": 0.22}]}, "ground_state": {"method": "r²SCAN", "program": "dft", "energy_above_hull_meV_per_atom": 12, "magnetic_order": "none"}, "notes_on_the_results": {"notes": ["Once relaxed, the slab seems to have an electric field inside, which tilts its levels from one face to the other. So its levels are unreliable, and aren't given as values.", "The slab has a gap of at most 0.2 eV, because its faces have states of their own or charge passes between them. Moments or a larger reconstruction could widen the gap and lower the energy.", "The remaining notes are on the crystal's structure and ground state.", "At its size, the gap in r²SCAN is typically 20 to 40% too narrow, by our tests, and can be under half the real one."]}, "run_times": {"this_property": ["The learned potential PET-OMat, first guess at the structure, which DFT may not use (4 atoms): 9 s on 4 vCPUs (AMD EPYC).", "The learned potential PET-OMat, screening and relaxations of candidate slabs, 4 runs (at most 128 atoms): from 27 s (1 face) to 2.2 min (12 faces) on 16 vCPUs, summing to 4.4 min.", "r²SCAN relaxation in a fixed cell, 5 runs (cell with vacuum): from 25 s (16 atoms, 36 k-points, 6 steps) to 82 s (40 atoms, 16 k-points, 5 steps) on 16 vCPUs (AMD EPYC), summing to 5.0 min.", "r²SCAN single point, 9 runs: from 28 s (28 atoms, 16 k-points, cell with vacuum) to 3.2 min (56 atoms, 56 k-points, cell with vacuum) on 16 vCPUs (AMD EPYC), summing to 11 min.", "r²SCAN single point, 8 runs: from 15 s (4 atoms, 280 k-points) to 90 s (4 atoms, 2,128 k-points) on 4 vCPUs (AMD EPYC), summing to 5.5 min.", "r²SCAN single point with band energies, 2 runs (cell with vacuum): 75 s (40 atoms, 16 k-points, bands at 20 k-points) and 2.2 min (24 atoms, 112 k-points, bands at 32 k-points) on 16 vCPUs (AMD EPYC).", "r²SCAN single point with band energies (4 atoms, 196 k-points, bands at 1 k-point): 7 s on 4 vCPUs (AMD EPYC).", "HSE06 single point with band energies (4 atoms, 196 k-points, bands at 2 k-points): 26 s on 16 vCPUs (AMD EPYC).", "HSE06 single point, 2 runs (cell with vacuum): 5.2 min (16 atoms, 15 k-points) and 9.5 min (28 atoms, 9 k-points) on 16 vCPUs (AMD EPYC).", "Together these used 11 vCPU-hours.", "These runs were for 4 cuts of its faces together."]}}